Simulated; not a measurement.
{"material": "amorphous C₅₃H₁₉Si₁₉O₉ at 2.348 g/cm³", "family": "covalent amorphous films", "design": {"base": "C", "second": "Si", "second_percent": 19, "third": "O", "third_percent": 9, "fourth": "H", "fourth_percent": 19, "packing": 89}, "nominal_atomic_percent": {"C": 53.0, "H": 19.0, "O": 9.0, "Si": 19.0}, "method": "One cell of this glass, which learned potentials quenched from the melt and DFT then relaxed. One cell's values scatter about the glass's. Springs hindered gas molecules from forming while it was hot, and where there is Si they also hinder any O from bonding to C or H. The density is an input. So fast a quench leaves far more dangling bonds than a real film has, and the composition may really crystallise or unmix. VASP then calculated the cells in r²SCAN+rVV10 at one k-point, without spin. A learned potential proposes how the ions follow a strain or a field, and directions in which it slides are pinned. That can leave one cell's modulus a fifth too high. The moduli are Voigt's averages, an upper bound. Neighbours are counted within 0.4 Å of the sum of their covalent radii but not across four-membered rings, and their means are over the atoms other than hydrogen. The mean bond length averages each kind of bond's median, and leaves out bonds to hydrogen. The formation energy is from the elements' crystals and molecules, with no correction. The electrons' responses are plain r²SCAN's. The spectrum is of independent electrons on a finer mesh, with the empty bands raised by HSE06's shift. The index is at 633 nm, from ε∞ in a finite field, with that spectrum's dispersion.", "check_against_measurements": {"summary": "Against measurements on deposited films, at their measured densities, this method's mean error, and its root-mean-square error in a change, were: Young's modulus 15% high and 31% (9 cases, and 4 with no value); index 31% high and 76% (10 cases, and 7 with no value); dielectric constant κ 4% low and 23% (13 cases, and 1 with no value). Over amorphous materials of all sorts, they were 1% high and 2% for 50 bond lengths, and 1% high and 13% for 53 coordination numbers. The index did no better than predicting no change. No formation energy or thermal conductivity was compared.", "properties": {"Young's modulus": {"bar": "missed, with an error in a change of 31%, against a bar of 22% and 143% for predicting no change", "least_change_taken_as_resolved": "37%"}, "dielectric constant κ": {"bar": "missed, with an error in a change of 23%, against a bar of 15% and 40% for predicting no change", "least_change_taken_as_resolved": "27%"}, "mean bond length": {"bar": "missed, with an error in a change of 2.7% among films, against a bar of 2% and 22% for predicting no change", "least_change_taken_as_resolved": "4%"}, "mean coordination number": {"bar": "missed, with an error in a change of 13% (15% among films), against a bar of 10% and 69% for predicting no change", "least_change_taken_as_resolved": "17%"}}, "failed": {"refractive index": "an error in a change of 76%, against a bar of 3.5% and 18% for predicting no change"}}, "atoms_in_the_cell": {"C": 62, "H": 22, "O": 11, "Si": 22}, "density_g_per_cm3": 2.348, "youngs_modulus_gpa": 151.801, "mean_coordination": 3.347, "mean_bond_length_angstrom": 1.655, "formation_energy_ev_per_atom": -0.148, "pressure_gpa": 5.195, "bulk_modulus_gpa": 108.711, "shear_modulus_gpa": 59.893, "hse06_gap_between_levels_at_gamma_ev": 0.482, "failures": ["It gave no response to a field. Its gap in r²SCAN is under 0.25 eV, which is too narrow for a finite field."], "structure_from_the_learned_potential": {"cubic_cell_side_angstrom": 10.335, "positions_angstrom": {"C": [[2.613, 0.121, 9.757], [5.085, 1.184, 4.405], [6.323, 0.272, 0.438], [3.976, 7.023, 9.442], [2.24, 6.309, 6.292], [5.704, 7.75, 6.912], [1.348, 0.107, 7.614], [2.458, 0.537, 2.189], [2.979, 4.318, 1.576], [7.045, 6.537, 4.797], [1.109, 8.726, 5.11], [3.268, 4.214, 5.624], [6.185, 2.075, 4.694], [3.799, 0.24, 0.243], [3.93, 1.995, 4.727], [4.279, 3.224, 5.35], [8.58, 2.112, 0.022], [1.332, 6.253, 5.244], [7.978, 5.609, 4.198], [8.363, 3.197, 4.212], [0.631, 7.379, 4.761], [6.227, 5.804, 5.651], [2.648, 1.763, 4.339], [4.236, 5.993, 7.399], [2.027, 3.98, 4.939], [7.632, 1.884, 4.335], [0.211, 2.0, 8.818], [0.156, 0.554, 8.45], [1.101, 4.998, 4.69], [1.325, 0.169, 1.471], [3.69, 0.512, 1.612], [1.127, 2.903, 8.081], [1.717, 2.758, 4.383], [3.262, 5.384, 6.434], [5.115, 10.325, 9.975], [2.15, 7.278, 7.45], [7.623, 4.33, 4.516], [0.489, 2.404, 3.614], [3.153, 7.246, 0.407], [0.581, 0.795, 3.605], [3.58, 7.351, 7.932], [4.587, 8.472, 7.548], [0.15, 10.023, 9.719], [4.326, 5.541, 8.893], [10.19, 4.72, 4.086], [9.813, 7.151, 4.05], [2.468, 3.365, 0.517], [9.336, 5.831, 3.967], [6.587, 4.358, 5.558], [5.678, 3.237, 5.312], [2.143, 0.597, 3.633], [6.381, 0.358, 1.807], [0.244, 0.154, 2.322], [7.11, 8.016, 4.607], [9.718, 3.376, 3.962], [1.37, 10.244, 0.103], [8.041, 2.708, 1.258], [3.69, 0.959, 7.611], [9.802, 2.53, 9.86], [5.46, 6.439, 6.652], [9.126, 9.782, 0.033], [2.613, 0.307, 8.362]], "H": [[6.17, 8.405, 4.217], [0.706, 2.642, 2.557], [10.185, 3.448, 10.272], [3.305, 1.776, 7.004], [0.921, 3.949, 8.303], [1.025, 2.778, 7.0], [2.181, 2.735, 8.3], [9.581, 0.305, 7.877], [1.403, 0.724, 6.706], [9.122, 3.753, 7.63], [2.882, 3.901, 2.579], [2.037, 3.903, 10.014], [9.387, 2.34, 6.372], [3.418, 4.962, 9.087], [4.056, 4.481, 1.467], [3.249, 2.722, 0.125], [8.656, 3.529, 1.624], [1.6, 6.708, 8.222], [2.453, 8.075, 0.229], [7.129, 4.125, 6.485], [7.017, 3.072, 1.146], [1.686, 2.715, 0.894]], "O": [[0.598, 5.992, 1.369], [6.171, 5.103, 0.507], [9.1, 6.162, 7.234], [2.873, 6.752, 2.871], [8.205, 6.524, 1.34], [9.374, 5.266, 9.694], [4.143, 8.921, 3.266], [5.608, 7.14, 2.032], [7.078, 4.836, 8.466], [5.407, 2.895, 9.226], [6.594, 7.755, 9.991]], "Si": [[9.182, 7.834, 7.322], [2.769, 9.4, 4.606], [7.781, 1.29, 2.527], [6.653, 6.624, 0.869], [5.236, 8.446, 9.304], [10.034, 10.016, 4.836], [4.281, 9.954, 6.388], [2.232, 5.993, 1.508], [7.837, 0.556, 9.708], [7.089, 0.459, 7.468], [8.68, 4.98, 8.25], [8.662, 8.541, 3.72], [5.774, 4.501, 9.362], [9.007, 9.822, 1.885], [9.647, 8.268, 9.517], [4.047, 7.613, 2.124], [7.193, 8.673, 6.421], [1.014, 8.68, 6.958], [4.954, 0.165, 2.855], [8.594, 1.194, 5.885], [9.623, 6.406, 0.488], [5.234, 1.361, 8.559]]}}, "structure_relaxed_by_dft": {"cubic_cell_side_angstrom": 10.335, "positions_angstrom": {"C": [[2.656, 10.312, 9.747], [5.114, 1.359, 4.276], [6.372, 0.443, 0.33], [3.914, 6.993, 9.543], [2.221, 6.337, 6.324], [5.666, 7.768, 7.047], [1.358, 0.075, 7.599], [2.496, 0.362, 2.203], [2.926, 4.069, 1.404], [7.012, 6.603, 4.86], [1.066, 8.784, 5.152], [3.258, 4.259, 5.608], [6.214, 2.174, 4.698], [3.844, 0.064, 0.227], [3.943, 2.082, 4.666], [4.278, 3.291, 5.33], [8.755, 2.208, 0.001], [1.313, 6.308, 5.256], [7.962, 5.684, 4.249], [8.382, 3.285, 4.226], [0.614, 7.433, 4.758], [6.227, 5.862, 5.73], [2.657, 1.815, 4.273], [4.19, 5.99, 7.466], [2.022, 4.029, 4.916], [7.653, 1.971, 4.327], [0.313, 2.001, 8.735], [0.182, 0.53, 8.426], [1.097, 5.056, 4.683], [1.358, 0.048, 1.465], [3.723, 0.263, 1.63], [1.141, 2.903, 7.876], [1.724, 2.801, 4.336], [3.239, 5.414, 6.454], [5.178, 0.045, 9.933], [2.096, 7.257, 7.517], [7.64, 4.404, 4.585], [0.492, 2.454, 3.554], [3.043, 7.14, 0.491], [0.594, 0.843, 3.562], [3.521, 7.324, 8.026], [4.508, 8.455, 7.67], [0.156, 9.993, 9.689], [4.265, 5.52, 8.966], [10.189, 4.793, 4.061], [9.796, 7.216, 4.04], [2.556, 3.053, 0.358], [9.316, 5.895, 3.959], [6.607, 4.414, 5.631], [5.691, 3.301, 5.354], [2.156, 0.602, 3.629], [6.489, 0.731, 1.675], [0.252, 0.154, 2.289], [7.075, 8.122, 4.685], [9.723, 3.444, 3.932], [1.411, 10.153, 0.081], [8.347, 2.843, 1.268], [3.687, 1.018, 7.647], [9.955, 2.591, 9.775], [5.441, 6.465, 6.765], [9.112, 9.845, 0.04], [2.637, 0.278, 8.34]], "H": [[6.14, 8.487, 4.236], [0.709, 2.701, 2.494], [0.043, 3.521, 10.144], [3.31, 1.77, 6.956], [0.918, 3.952, 8.093], [0.923, 2.751, 6.815], [2.219, 2.787, 7.978], [9.608, 0.312, 7.836], [1.411, 0.677, 6.679], [9.041, 3.746, 7.692], [2.818, 3.672, 2.42], [2.239, 3.53, 9.772], [9.38, 2.423, 6.399], [3.354, 4.934, 9.149], [3.992, 4.337, 1.353], [3.391, 2.403, 0.115], [9.075, 3.584, 1.601], [1.515, 6.685, 8.271], [2.289, 7.927, 0.327], [7.148, 4.184, 6.56], [7.357, 3.326, 1.228], [1.735, 2.426, 0.688]], "O": [[0.52, 5.877, 1.38], [6.114, 5.097, 0.597], [9.056, 6.153, 7.245], [2.848, 6.262, 2.874], [8.135, 6.523, 1.418], [9.294, 5.307, 9.722], [3.712, 8.522, 3.52], [5.485, 7.128, 2.134], [7.011, 4.903, 8.532], [5.437, 2.903, 9.276], [6.523, 7.765, 10.121]], "Si": [[9.125, 7.812, 7.381], [2.752, 9.37, 4.601], [7.931, 1.454, 2.509], [6.556, 6.627, 0.992], [5.166, 8.459, 9.425], [10.038, 10.094, 4.813], [4.167, 9.892, 6.516], [2.168, 5.747, 1.443], [7.908, 0.681, 9.66], [7.116, 0.555, 7.44], [8.61, 4.992, 8.285], [8.63, 8.61, 3.75], [5.729, 4.513, 9.438], [8.985, 9.864, 1.879], [9.579, 8.283, 9.574], [3.858, 7.413, 2.291], [7.147, 8.71, 6.503], [0.977, 8.663, 6.998], [5.098, 0.599, 2.694], [8.612, 1.287, 5.868], [9.551, 6.407, 0.556], [5.256, 1.402, 8.542]]}}, "run_times": ["melt and quenches on learned NEPs in LAMMPS, and an anneal on PET-MAD-S 1.6, 6 runs (115 to 117 atoms): 3,484 to 8,275 s each on 4 vCPUs (AMD EPYC, Intel Xeon).", "r²SCAN+rVV10 relaxation in VASP, 4 runs (115 to 117 atoms): 325 to 1,298 s each on 16 vCPUs (AMD EPYC, Intel Xeon).", "r²SCAN response to a field in VASP (115 atoms): 1,921 s on 16 vCPUs (AMD EPYC).", "a step, with no result: 5,799 s on 16 vCPUs (AMD EPYC).", "r²SCAN+rVV10 force constants in VASP (115 atoms): 992 s on 16 vCPUs (AMD EPYC).", "r²SCAN+rVV10 elastic constants in VASP, 4 runs (115 to 117 atoms): 648 to 1,112 s each on 16 vCPUs (AMD EPYC, Intel Xeon).", "HSE06 levels in VASP, 2 runs (115 to 117 atoms): 166 to 167 s each on 16 vCPUs (AMD EPYC, Intel Xeon).", "r²SCAN optical spectrum in VASP, 2 runs (115 to 117 atoms): 472 to 477 s each on 16 vCPUs (AMD EPYC, Intel Xeon).", "r²SCAN response to a field in VASP, with no result: 86 s on 16 vCPUs (AMD EPYC)."]}